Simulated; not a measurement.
{"reaction": "Co(hfac)2 + H2O → Co(OH)(hfac) + Hhfac", "what": "Exchange of hfac in bis(hexafluoroacetylacetonato)cobalt with H2O, in the gas", "ligands": {"hfac": "hexafluoroacetylacetonato", "OH": "hydroxo"}, "about": "Each species is calculated as one uncharged molecule in vacuum, in its lowest form found, whatever its form in a real solid, liquid or vapour. Molecules are chosen to fill series, and some have never been made.", "series": ["Exchange of hfac in M(hfac)2 with H2O, in the gas", "Exchange of X in CoX2 with H2O, in the gas"], "method": {"program": "Our DFT code, in Gaussian basis sets, with all electrons and scalar relativity (X2C).", "structures": "Shapes, conformers and spins were searched with the learned potential OrbMol-v2. The lowest few of each spin were then relaxed in PBE0-D3(BJ), which also gave the harmonic vibrations. That used x2c-TZVPPall on C and H, and the energies' basis on other atoms.", "energies": "Single points on those structures, each with a search for lower electronic states, in x2c-TZVPPall (quadruple zeta from K on) with added diffuse functions, and with no counterpoise correction. Open shells are unrestricted, and so is a singlet where that lowers it. Each species has the spin that is lowest in ωB97M-V, which is the main method. ωB97M(2) is a double hybrid. Its second-order term can fail badly for a partly filled d shell, above all in the first row.", "thermal_terms": "An ideal gas at 1 bar, of rigid rotors with PBE0-D3(BJ)'s unscaled harmonic vibrations. The entropy of modes under about 100 cm⁻¹ is damped by Grimme's formula. Only one conformer counts, so entropies and free energies of floppy molecules are rough. All the methods share these terms, and the spin–orbit shift.", "charges_and_bond_orders": "Intrinsic charges and spin populations come from our DFT code's own form of intrinsic atomic orbitals, and bond orders are Wiberg–Mayer indices in similar orbitals.", "spin_orbit_coupling": "Only degenerate radicals' first-order lowering is counted, from their PBE0 orbitals, or for a free atom from our DFT code's built-in PBE atom."}, "check_against_measurements": "This reaction counts as unchecked, as the check had too few cases like it. On 30 measured exchange enthalpies (nearly all the mean, per ligand, of replacing all of a centre's halides, methyls or hydrides with HF or water), ωB97M-V is off by a mean of 5 kJ/mol (11%), and passes the marks that were set beforehand.", "check_of_the_search": "Of 139 random reactions that were searched again, with 2.5 times the effort and other random starts, 0 of 263 species and 2 of 32 saddles came out over 4 kJ/mol lower. The largest fall in a barrier was 41 kJ/mol (13%). The reaction enthalpies moved by a mean of 0.1 kJ/mol (0.04%). That leaves out 1 whose repeat hadn't ended.", "products_less_reactants": {"enthalpy_at_298_K_kJ_per_mol": {"ωB97M-V": 136.2, "PBE0-D3(BJ)": 134.9, "r²SCAN-D4": 132.6, "ωB97M(2)": 139.4}, "agreement": "The 4 values agree on its sign. They span 7 kJ/mol, or 5% of ωB97M-V's.", "no_value": {"ωB97M-V in PySCF": "A run failed, or lacked memory."}, "its_parts_kJ_per_mol": {"ωB97M-V electronic energy": 137.0, "spin–orbit shift": 0.0, "PBE0-D3(BJ) zero-point energy": 3.7, "heating to 298 K": -4.5}, "PBE0-D3(BJ)_entropy_at_298_K_J_per_mol_K": 69, "ωB97M-V_Gibbs_energy_at_1_bar_kJ_per_mol": {"298 K": 116, "500 K": 100, "700 K": 85}, "D3(BJ)_dispersion's_part_of_PBE0's_value_kJ_per_mol": 7.1}, "barrier": {"path": "One step, in the reactant's spin, in which one molecule of the co-reactant binds to the centre, and passes a hydrogen to the leaving ligand's donor atom. No other mechanism was searched, and one may be faster. Any complex of the two reactants isn't calculated here. Where a Lewis acid meets a base such as NH3 or H2O, the barrier from their complex can be higher by 100 kJ/mol or more.", "no_result": "In 32 tries the learned potential OrbMol-v2 found no saddle point that joins these reactants and products. That doesn't show that there is none."}, "species": [{"species": "Co(hfac)2", "name": "bis(hexafluoroacetylacetonato)cobalt", "formula": "C10H2CoF12O4", "spin": "quartet", "⟨S²⟩_in_ωB97M-V": 3.759, "spins_tried": ["doublet", "quartet"], "electronic_energies_of_other_low_spins_over_this_one_kJ_per_mol": {"doublet": {"ωB97M-V": 41.3, "PBE0-D3(BJ)": 51.2, "r²SCAN-D4": 17.7, "ωB97M(2)": 10.3}}, "starts_relaxed": {"by the learned potential": 66, "by DFT, until clearly higher": 6}, "in_PBE0-D3(BJ)": {"bonds_to_the_centre": [{"ligand": "hfac", "count": 2, "binds": "by 2 of its 2 possible donor atoms", "distances_Å": {"Co–O": [1.933, 1.933]}, "sum_of_those_bonds'_orders": 0.6, "ligand's_intrinsic_charge_e": -0.69}], "angles_degrees": {"O–Co–O": [95, 117]}, "centre's_charge_e": {"intrinsic": 1.38, "Bader": 1.43}, "centre's_intrinsic_spin_population": 2.73, "dipole_moment_D": 0.0, "highest_filled_level_eV": -8.22, "orbital_gap_eV": 5.05, "zero_point_energy_kJ_per_mol": 355.4, "entropy_at_298_K_J_per_mol_K": 722, "strongest_harmonic_infrared_bands_[cm⁻¹,km/mol]": [[1205, 840], [1243, 1015], [1282, 927], [1523, 620], [1682, 802]], "atoms_Å": "Co 0.000 0.000 0.000; F 2.528 -2.671 -3.693; C 2.523 -2.365 -2.396; F 2.446 -3.499 -1.704; F 3.682 -1.776 -2.107; C 1.357 -1.439 -2.014; O 1.340 -1.144 -0.793; C 0.471 -1.032 -3.008; C -0.611 -0.196 -2.749; C -1.537 0.199 -3.911; F -2.781 -0.199 -3.654; F -1.160 -0.342 -5.069; F -1.542 1.522 -4.055; O -0.958 0.306 -1.651; H 0.629 -1.378 -4.016; F -1.436 -2.151 3.801; C -1.935 -0.930 3.618; F -3.177 -1.052 3.152; F -1.995 -0.326 4.803; C -1.072 -0.159 2.607; O -1.008 -0.719 1.484; C -0.470 1.030 3.009; C 0.327 1.790 2.158; C 0.949 3.091 2.691; F 2.276 3.024 2.610; F 0.624 3.328 3.961; F 0.536 4.123 1.959; O 0.625 1.557 0.960; H -0.628 1.375 4.017"}}, {"species": "H2O", "name": "water", "formula": "H2O", "smiles": "O", "spin": "singlet"}, {"species": "Co(OH)(hfac)", "name": "(hexafluoroacetylacetonato)(hydroxo)cobalt", "formula": "C5H2CoF6O3", "spin": "quartet", "⟨S²⟩_in_ωB97M-V": 3.761, "spins_tried": ["doublet", "quartet"], "electronic_energies_of_other_low_spins_over_this_one_kJ_per_mol": {"broken-symmetry doublet (a mixture of spins, with ⟨S²⟩ = 1.23 in ωB97M-V)": {"ωB97M-V": 67.0, "PBE0-D3(BJ)": 66.9, "r²SCAN-D4": 38.8, "ωB97M(2)": 44.2}}, "starts_relaxed": {"by the learned potential": 66, "by DFT, until clearly higher": 6}, "in_PBE0-D3(BJ)": {"bonds_to_the_centre": [{"ligand": "OH", "count": 1, "distances_Å": {"Co–O": 1.764}, "bond_order": 0.7, "relaxed_force_constant_N_per_m": 338, "ligand's_intrinsic_charge_e": -0.61}, {"ligand": "hfac", "count": 1, "binds": "by 2 of its 2 possible donor atoms", "distances_Å": {"Co–O": [1.932, 1.932]}, "sum_of_those_bonds'_orders": 0.58, "ligand's_intrinsic_charge_e": -0.7}], "angles_degrees": {"O–Co–O": [93, 133, 134]}, "centre's_charge_e": {"intrinsic": 1.31, "Bader": 1.35}, "centre's_intrinsic_spin_population": 2.7, "dipole_moment_D": 1.22, "highest_filled_level_eV": -7.87, "orbital_gap_eV": 4.72, "zero_point_energy_kJ_per_mol": 210.8, "entropy_at_298_K_J_per_mol_K": 533, "strongest_harmonic_infrared_bands_[cm⁻¹,km/mol]": [[1205, 505], [1244, 489], [1280, 477], [1521, 316], [1688, 334]], "atoms_Å": "Co 0.000 0.000 0.000; O -1.160 1.042 -0.824; H -1.452 0.967 -1.730; F 4.490 -0.546 -0.769; C 4.133 -0.690 0.506; F 4.847 -1.688 1.024; F 4.448 0.426 1.158; C 2.620 -0.943 0.600; O 1.929 -0.013 0.115; C 2.168 -2.121 1.186; C 0.810 -2.404 1.296; C 0.374 -3.723 1.953; F 1.411 -4.463 2.343; F -0.346 -4.441 1.094; F -0.379 -3.470 3.021; O -0.154 -1.694 0.917; H 2.885 -2.830 1.564"}}, {"species": "Hhfac", "name": "hexafluoroacetylacetone (enol)", "formula": "C5H2F6O2", "smiles": "O=C(/C=C(\\O)C(F)(F)F)C(F)(F)F", "spin": "singlet"}], "run_times": ["search over shapes, conformers and spins, with the learned potential OrbMol-v2, 4 runs (3 to 29 atoms): 13 to 307 s each on 4 vCPUs (AMD EPYC, Intel Xeon).", "PBE0-D3(BJ) relaxations and vibrations, in our DFT code (29 atoms): 16,664 s on 16 vCPUs (AMD EPYC).", "single points in four functionals, with PBE0's charges and bond orders, in our DFT code, 2 runs (29 atoms): 1,227 to 1,543 s each on 16 vCPUs (AMD EPYC).", "PBE0-D3(BJ) relaxations and vibrations, in our DFT code (3 atoms): 7 s on 4 vCPUs (AMD EPYC).", "single points in four functionals, with PBE0's charges and bond orders, in our DFT code (3 atoms): 13 s on 4 vCPUs (AMD EPYC).", "PBE0-D3(BJ) relaxations and vibrations, in our DFT code, 2 runs (15 to 17 atoms): 81 to 6,825 s each on 8 vCPUs (AMD EPYC).", "single points in four functionals, with PBE0's charges and bond orders, in our DFT code, 3 runs (15 to 17 atoms): 58 to 801 s each on 8 vCPUs (AMD EPYC).", "search for the saddle point, with the learned potential OrbMol-v2 (32 atoms): 1,345 s on 4 vCPUs (AMD EPYC)."]}